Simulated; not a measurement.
{"material": "Au on ZnO(0001)", "family": "contacts to zinc oxide and gallium oxide", "design": {"semiconductor": "ZnO", "face": "(0001)", "contact": "Au"}, "name": "Au on ZnO(0001)", "semiconductor": "ZnO", "semiconductor_face": "(0001)", "contact": "Au", "contact_structure": "fcc", "contact_space_group": "Fm-3m", "spin": "none, so any magnetic order is left out", "terminating_element": null, "segregated_element": null, "method": "Periodic cells of alternating semiconductor and contact, each with two interfaces and its own orientation of the contact, which takes the strain. The learned potential PET-MAD chose each cell's endings and arrangement. Our DFT code then relaxed all but the semiconductor's middle in r²SCAN (PAW, 480 eV). A barrier joins r²SCAN's Fermi level to the bulk's HSE06 band edges through the electrostatic potential in that middle, with spin–orbit coupling in the valence edge. It is the named face's, and the interface energy is the mean of that face's and the opposite one's. The interface energy is against the bulk semiconductor and the strained contact, whose strain energy is the learned potential's, at the chemical potentials given, which are in the middle of any range that is left free, and against the pure element for any added atoms. That with no reservoir has each cell at the potentials that favour it least, of those that the two crystals allow. A relaxation has settled once its forces are under 0.12 eV/Å and the next step promises under 0.03 eV, or once they are under 0.35 eV/Å and two steps have gained under 0.03 eV.", "check_against_measurements": {"summary": "This method failed its comparison with measurements on such contacts. Against published electron barriers of 28 contacts on ZnO and β-Ga₂O₃, it was 0.57 eV off (root mean square), and 0.28 eV too low on average. The difference between two contacts was 0.75 eV off, which is worse than the 0.25 eV of predicting none, as it makes barriers vary with the metal far more than measured ones do. Compounds and interface energies are unchecked. That comparison came before the search was made to favour stoichiometric faces, and a rerun of most of its cases was still worse than predicting none. The calculated gaps of ZnO and β-Ga₂O₃ are only 2.50 and 4.19 eV, against a measured 3.35 (as quoted in Allen's thesis, University of Canterbury, 2008) and 4.88 (as quoted by Mock et al., Physical Review B 96, 245205, 2017), so hole barriers are probably too low. So these values are this method's, and aren't known to be a real contact's.", "properties": {}}, "notes": ["on this polar face the barrier is rough, as the potential's slope in the semiconductor's middle is followed in a straight line to the face", "every interface is clean and at 0 K; the search lets the outer 3 to 4 Å of each crystal mix, which for a reactive metal can take up most or all of the contact, as that may be only 11 Å thick", "the search is short and can miss the lowest arrangement, and the barriers have no image lowering or band bending", "the k-mesh is shifted to leave out the zone's centre, so states at a band's very edge aren't sampled; a negative barrier means that the Fermi level lies in the band, and its size is rough", "VASP supplied the band edges' small steps from the k-mesh to the true extrema, and the spin–orbit shift", "in choosing the cells, any more or less O than a stoichiometric face has was priced at whichever end of the semiconductor's range of chemical potentials favours it least", "the search could add or remove outer atoms, so the element that meets the contact needn't be the one that usually ends this face"], "caution": "Some of these results are doubtful; see the notes after them.", "electron_barrier_eV": 0.32, "hole_barrier_eV": 2.17, "hse06_band_gap_eV": 2.5, "interface_energy_J_per_m2": 1.04, "interface_energy_with_no_reservoir_J_per_m2": 1.04, "values_are": "means over the cells", "cells_without_a_result": 0, "barrier_standard_error_eV": 0.14, "barrier_standard_error_is": "from the 0.27 eV by which such a contact's cells usually scatter", "chemical_potentials_against_the_elements_eV": {"Zn": -1.64, "O": -1.64, "Au": 0.0}, "cells": [{"contact_face": "(111)", "contact_strains_percent": [-2.1, -2.1], "area_angstrom2": 63.6, "formula": "Au52O63Zn63", "electron_barrier_eV": 0.3, "hole_barrier_eV": 2.2, "interface_energy_J_per_m2": 1.02, "rough_electron_barrier_at_the_opposite_face_eV": 1.07, "k_mesh": [4, 4, 1], "largest_force_eV_per_angstrom": 0.066, "relaxation_settled": true, "thickest_mixed_layer_angstrom": 0.0, "contact_atoms": 52, "contact_atoms_over_3.6_angstrom_from_the_semiconductors": 36, "structure_from_the_learned_potential": {"lattice_angstrom": [[-1.619, 8.415, 0.0], [-6.478, -5.61, 0.0], [2.263, 3.506, 38.461]], "species": ["Au", "Au", "Au", "Au", "Au", "Au", "Au", "Au", "Au", "Au", "Au", "Au", "Au", "Au", "Au", "Au", "O", "O", "O", "O", "O", "O", "O", "Zn", "Zn", "Zn", "Zn", "Zn", "Zn", "Zn", "O", "O", "O", "O", "O", "O", "O", "Zn", "Zn", "Zn", "Zn", "Zn", "Zn", "Zn", "O", "O", "O", "O", "O", "O", "O", "Zn", "Zn", "Zn", "Zn", "Zn", "Zn", "Zn", "O", "O", "O", "O", "O", "O", "O", "Zn", "Zn", "Zn", "Zn", "Zn", "Zn", "Zn", "O", "O", "O", "O", "O", "O", "O", "Zn", "Zn", "Zn", "Zn", "Zn", "Zn", "Zn", "O", "O", "O", "O", "O", "O", "O", "Zn", "Zn", "Zn", "Zn", "Zn", "Zn", "Zn", "O", "O", "O", "O", "O", "O", "O", "Zn", "Zn", "Zn", "Zn", "Zn", "Zn", "Zn", "O", "O", "O", "O", "O", "O", "O", "Zn", "Zn", "Zn", "Zn", "Zn", "Zn", "Zn", "O", "O", "O", "O", "O", "O", "O", "Zn", "Zn", "Zn", "Zn", "Zn", "Zn", "Zn", "Au", "Au", "Au", "Au", "Au", "Au", "Au", "Au", "Au", "Au", "Au", "Au", "Au", "Au", "Au", "Au", "Au", "Au", "Au", "Au", "Au", "Au", "Au", "Au", "Au", "Au", "Au", "Au", "Au", "Au", "Au", "Au", "Au", "Au", "Au", "Au"], "cartesian_positions_angstrom": [[-3.355, 0.214, -15.387], [-2.299, 7.654, -15.311], [-5.544, -1.653, -15.265], [-4.495, 5.8, -15.238], [-6.048, 1.175, -15.227], [-3.853, 3.017, -15.203], [-1.151, 2.016, -15.243], [-1.736, 4.861, -15.175], [-6.601, 3.938, -14.876], [-2.193, 2.976, -12.89], [-6.632, -0.334, -12.892], [-4.462, -2.443, -12.884], [-5.151, 2.263, -12.853], [-3.132, 5.788, -12.865], [-1.651, 8.309, -12.818], [-3.069, 0.13, -12.782], [-4.831, -2.783, -10.745], [-1.656, 2.82, -10.742], [-4.877, 2.768, -10.712], [-6.48, -0.038, -10.708], [-8.086, 2.817, -10.663], [-3.232, 5.625, -10.674], [-3.21, 0.014, -10.619], [-6.48, -3.694, -10.206], [-4.859, 4.645, -10.168], [-6.487, 1.831, -10.105], [-4.847, -0.93, -10.106], [-1.626, 4.664, -10.095], [-3.246, 1.89, -10.077], [-1.601, -0.933, -10.063], [-6.476, -3.727, -8.19], [-4.859, 4.669, -8.164], [-6.479, 1.864, -8.124], [-4.859, -0.931, -8.124], [-1.62, 4.673, -8.117], [-3.238, 1.878, -8.103], [-1.614, -0.934, -8.091], [-4.858, -2.812, -7.535], [-6.47, -5.584, -7.523], [-3.242, 0.002, -7.499], [-3.25, 5.6, -7.509], [-1.603, 2.799, -7.509], [-4.866, 2.812, -7.508], [-6.48, -0.003, -7.498], [-4.858, -2.806, -5.547], [-6.478, 0.0, -5.52], [-3.24, 0.001, -5.518], [-4.86, 2.809, -5.527], [0.003, 0.008, -5.537], [-1.615, 2.804, -5.528], [-3.242, 5.609, -5.526], [-6.473, -3.738, -4.907], [-1.623, 4.673, -4.909], [-4.858, -0.94, -4.91], [-6.48, 1.872, -4.91], [-1.614, -0.933, -4.914], [-3.239, 1.872, -4.91], [-4.863, 4.677, -4.908], [-6.478, -3.74, -2.929], [-1.619, 4.675, -2.929], [-4.858, -0.935, -2.929], [-6.478, 1.87, -2.929], [-1.619, -0.935, -2.929], [-3.239, 1.87, -2.929], [-4.858, 4.675, -2.929], [-4.858, -2.805, -2.296], [-6.478, 0.0, -2.296], [-3.239, 0.0, -2.296], [-4.858, 2.805, -2.296], [0.0, 0.0, -2.296], [-1.619, 2.805, -2.296], [-3.239, 5.61, -2.296], [-4.858, -2.805, -0.316], [-6.478, 0.0, -0.316], [-3.239, 0.0, -0.316], [-4.858, 2.805, -0.316], [0.0, 0.0, -0.316], [-1.619, 2.805, -0.316], [-3.239, 5.61, -0.316], [-6.478, -3.74, 0.316], [-1.619, 4.675, 0.316], [-4.858, -0.935, 0.316], [-6.478, 1.87, 0.316], [-1.619, -0.935, 0.316], [-3.239, 1.87, 0.316], [-4.858, 4.675, 0.316], [-6.478, -3.74, 2.296], [-1.619, 4.675, 2.296], [-4.858, -0.935, 2.296], [-6.478, 1.87, 2.296], [-1.619, -0.935, 2.296], [-3.239, 1.87, 2.296], [-4.858, 4.675, 2.296], [-4.858, -2.805, 2.929], [-6.478, 0.0, 2.929], [-3.239, 0.0, 2.929], [-4.858, 2.805, 2.929], [0.0, 0.0, 2.929], [-1.619, 2.805, 2.929], [-3.239, 5.61, 2.929], [-4.858, -2.805, 4.916], [-6.478, -0.0, 4.912], [-3.24, -0.001, 4.911], [-4.859, 2.806, 4.911], [-0.0, -0.0, 4.912], [-1.619, 2.804, 4.911], [-3.24, 5.609, 4.912], [-6.48, -3.742, 5.528], [-1.62, 4.673, 5.525], [-4.859, -0.934, 5.528], [-6.478, 1.869, 5.525], [-1.621, -0.936, 5.525], [-3.24, 1.868, 5.524], [-4.857, 4.672, 5.529], [-3.24, 1.868, 7.51], [-1.62, 4.672, 7.514], [-1.621, -0.936, 7.514], [-6.477, 1.868, 7.514], [-6.483, -3.745, 7.52], [-4.859, -0.931, 7.52], [-4.854, 4.67, 7.52], [-4.86, -2.807, 8.103], [-3.235, 5.612, 8.123], [-8.097, 2.795, 8.123], [-6.485, -0.0, 8.123], [-4.857, 2.795, 8.126], [-3.235, 0.004, 8.127], [-1.628, 2.804, 8.124], [-4.86, -2.808, 10.099], [-8.092, 2.785, 10.117], [-4.854, 2.795, 10.117], [-1.628, 2.802, 10.114], [-3.239, 0.006, 10.117], [-6.493, -0.003, 10.117], [-3.233, 5.62, 10.117], [-4.852, 4.675, 10.715], [-4.868, -0.933, 10.722], [-6.482, -3.756, 10.717], [-6.464, 1.857, 10.804], [-1.625, -0.922, 10.802], [-1.635, 4.664, 10.802], [-3.238, 1.868, 10.827], [-2.11, 0.654, 13.14], [-4.822, 1.568, 13.149], [-2.675, 3.458, 13.141], [-6.99, -0.295, 13.21], [-3.2, 6.276, 13.228], [-7.504, 2.515, 13.224], [-4.277, -1.224, 13.256], [-6.437, -3.093, 13.248], [-5.356, 4.391, 13.264], [-3.196, 1.888, 15.706], [-5.356, 0.03, 15.754], [-0.501, 0.946, 15.755], [-3.73, 4.7, 15.759], [-2.657, -0.911, 15.786], [-1.038, 3.759, 15.732], [-5.892, 2.825, 15.763], [-1.578, 6.57, 15.777], [-4.811, -2.784, 15.795], [-1.581, 2.189, 18.21], [-3.734, 0.328, 18.268], [-1.042, -0.61, 18.304], [-5.894, -1.542, 18.227], [-3.193, -2.474, 18.306], [-2.124, 5.004, 18.227], [-5.355, -4.357, 18.259], [-4.277, 3.13, 18.23], [-6.435, 1.267, 18.258], [-2.142, 0.615, 20.782], [-4.281, -1.24, 20.773], [-3.215, 6.246, 20.824], [-6.446, -3.13, 20.671], [-5.36, 4.351, 20.749], [-2.677, 3.429, 20.672], [-7.53, 2.492, 20.792], [-4.835, 1.561, 20.745], [-6.993, -0.306, 20.67]]}, "structure_relaxed_in_r2scan": {"lattice_angstrom": [[-1.619, 8.415, 0.0], [-6.478, -5.61, 0.0], [2.244, 3.451, 38.421]], "species": ["Au", "Au", "Au", "Au", "Au", "Au", "Au", "Au", "Au", "Au", "Au", "Au", "Au", "Au", "Au", "Au", "O", "O", "O", "O", "O", "O", "O", "Zn", "Zn", "Zn", "Zn", "Zn", "Zn", "Zn", "O", "O", "O", "O", "O", "O", "O", "Zn", "Zn", "Zn", "Zn", "Zn", "Zn", "Zn", "O", "O", "O", "O", "O", "O", "O", "Zn", "Zn", "Zn", "Zn", "Zn", "Zn", "Zn", "O", "O", "O", "O", "O", "O", "O", "Zn", "Zn", "Zn", "Zn", "Zn", "Zn", "Zn", "O", "O", "O", "O", "O", "O", "O", "Zn", "Zn", "Zn", "Zn", "Zn", "Zn", "Zn", "O", "O", "O", "O", "O", "O", "O", "Zn", "Zn", "Zn", "Zn", "Zn", "Zn", "Zn", "O", "O", "O", "O", "O", "O", "O", "Zn", "Zn", "Zn", "Zn", "Zn", "Zn", "Zn", "O", "O", "O", "O", "O", "O", "O", "Zn", "Zn", "Zn", "Zn", "Zn", "Zn", "Zn", "O", "O", "O", "O", "O", "O", "O", "Zn", "Zn", "Zn", "Zn", "Zn", "Zn", "Zn", "Au", "Au", "Au", "Au", "Au", "Au", "Au", "Au", "Au", "Au", "Au", "Au", "Au", "Au", "Au", "Au", "Au", "Au", "Au", "Au", "Au", "Au", "Au", "Au", "Au", "Au", "Au", "Au", "Au", "Au", "Au", "Au", "Au", "Au", "Au", "Au"], "cartesian_positions_angstrom": [[-3.355, 0.231, -15.406], [-2.296, 7.672, -15.331], [-5.543, -1.643, -15.271], [-4.499, 5.815, -15.252], [-6.048, 1.198, -15.239], [-3.843, 3.026, -15.193], [-1.151, 2.033, -15.25], [-1.736, 4.881, -15.178], [-6.597, 3.951, -14.835], [-2.225, 2.939, -12.893], [-6.676, -0.384, -12.9], [-4.43, -2.41, -12.89], [-5.18, 2.257, -12.851], [-3.133, 5.743, -12.875], [-1.642, 8.294, -12.832], [-3.033, 0.151, -12.807], [-4.833, -2.784, -10.747], [-1.649, 2.818, -10.729], [-4.875, 2.773, -10.713], [-6.477, -0.032, -10.713], [-8.091, 2.815, -10.666], [-3.232, 5.621, -10.663], [-3.214, 0.012, -10.617], [-6.478, -3.697, -10.205], [-4.861, 4.649, -10.165], [-6.487, 1.836, -10.107], [-4.847, -0.928, -10.108], [-1.621, 4.666, -10.094], [-3.243, 1.888, -10.077], [-1.606, -0.935, -10.063], [-6.475, -3.729, -8.186], [-4.861, 4.669, -8.16], [-6.479, 1.863, -8.124], [-4.86, -0.932, -8.121], [-1.619, 4.673, -8.113], [-3.239, 1.878, -8.099], [-1.614, -0.934, -8.087], [-4.859, -2.811, -7.535], [-6.469, -5.585, -7.523], [-3.242, 0.002, -7.502], [-3.25, 5.599, -7.512], [-1.602, 2.799, -7.512], [-4.866, 2.812, -7.51], [-6.479, -0.002, -7.499], [-4.858, -2.806, -5.545], [-6.478, -0.0, -5.519], [-3.24, 0.0, -5.518], [-4.86, 2.808, -5.527], [0.004, 0.006, -5.535], [-1.614, 2.803, -5.528], [-3.242, 5.608, -5.526], [-6.473, -3.738, -4.91], [-1.622, 4.673, -4.912], [-4.857, -0.94, -4.912], [-6.479, 1.872, -4.912], [-1.614, -0.934, -4.917], [-3.238, 1.872, -4.913], [-4.862, 4.677, -4.911], [-6.478, -3.74, -2.929], [-1.619, 4.675, -2.929], [-4.858, -0.935, -2.929], [-6.478, 1.87, -2.929], [-1.619, -0.935, -2.929], [-3.239, 1.87, -2.929], [-4.858, 4.675, -2.929], [-4.858, -2.805, -2.296], [-6.478, 0.0, -2.296], [-3.239, 0.0, -2.296], [-4.858, 2.805, -2.296], [0.0, 0.0, -2.296], [-1.619, 2.805, -2.296], [-3.239, 5.61, -2.296], [-4.858, -2.805, -0.316], [-6.478, 0.0, -0.316], [-3.239, 0.0, -0.316], [-4.858, 2.805, -0.316], [0.0, 0.0, -0.316], [-1.619, 2.805, -0.316], [-3.239, 5.61, -0.316], [-6.478, -3.74, 0.316], [-1.619, 4.675, 0.316], [-4.858, -0.935, 0.316], [-6.478, 1.87, 0.316], [-1.619, -0.935, 0.316], [-3.239, 1.87, 0.316], [-4.858, 4.675, 0.316], [-6.478, -3.74, 2.296], [-1.619, 4.675, 2.296], [-4.858, -0.935, 2.296], [-6.478, 1.87, 2.296], [-1.619, -0.935, 2.296], [-3.239, 1.87, 2.296], [-4.858, 4.675, 2.296], [-4.858, -2.805, 2.929], [-6.478, 0.0, 2.929], [-3.239, 0.0, 2.929], [-4.858, 2.805, 2.929], [0.0, 0.0, 2.929], [-1.619, 2.805, 2.929], [-3.239, 5.61, 2.929], [-4.858, -2.806, 4.913], [-6.477, -0.001, 4.908], [-3.24, -0.003, 4.907], [-4.859, 2.806, 4.908], [-0.0, -0.001, 4.908], [-1.617, 2.804, 4.908], [-3.239, 5.608, 4.909], [-6.479, -3.742, 5.536], [-1.619, 4.674, 5.53], [-4.858, -0.935, 5.536], [-6.477, 1.869, 5.53], [-1.62, -0.936, 5.531], [-3.239, 1.869, 5.526], [-4.856, 4.673, 5.537], [-3.239, 1.868, 7.502], [-1.621, 4.674, 7.51], [-1.62, -0.934, 7.51], [-6.476, 1.867, 7.51], [-6.482, -3.746, 7.52], [-4.86, -0.932, 7.519], [-4.853, 4.672, 7.521], [-4.86, -2.806, 8.122], [-3.232, 5.616, 8.141], [-8.095, 2.794, 8.142], [-6.486, 0.001, 8.141], [-4.855, 2.794, 8.141], [-3.234, 0.006, 8.142], [-1.629, 2.805, 8.139], [-4.861, -2.808, 10.113], [-8.087, 2.781, 10.126], [-4.848, 2.797, 10.118], [-1.626, 2.799, 10.116], [-3.241, 0.008, 10.119], [-6.492, -0.001, 10.124], [-3.227, 5.626, 10.126], [-4.842, 4.676, 10.725], [-4.868, -0.93, 10.74], [-6.482, -3.764, 10.733], [-6.454, 1.861, 10.84], [-1.627, -0.917, 10.836], [-1.628, 4.659, 10.833], [-3.234, 1.869, 10.865], [-2.102, 0.648, 13.118], [-4.822, 1.553, 13.14], [-2.682, 3.456, 13.121], [-6.992, -0.307, 13.21], [-3.204, 6.27, 13.236], [-7.494, 2.508, 13.236], [-4.268, -1.232, 13.272], [-6.438, -3.09, 13.258], [-5.362, 4.383, 13.263], [-3.197, 1.881, 15.697], [-5.364, 0.024, 15.759], [-0.511, 0.945, 15.75], [-3.734, 4.694, 15.761], [-2.66, -0.912, 15.798], [-1.041, 3.754, 15.74], [-5.898, 2.817, 15.768], [-1.576, 6.566, 15.782], [-4.803, -2.788, 15.803], [-1.582, 2.196, 18.193], [-3.738, 0.339, 18.256], [-1.04, -0.597, 18.293], [-5.894, -1.533, 18.21], [-3.19, -2.462, 18.296], [-2.126, 5.014, 18.211], [-5.355, -4.351, 18.237], [-4.274, 3.133, 18.212], [-6.438, 1.276, 18.25], [-2.143, 0.631, 20.744], [-4.275, -1.228, 20.754], [-3.213, 6.264, 20.808], [-6.449, -3.117, 20.638], [-5.361, 4.366, 20.698], [-2.678, 3.441, 20.65], [-7.527, 2.504, 20.772], [-4.843, 1.57, 20.724], [-6.995, -0.305, 20.646]]}}, {"contact_face": "(111)", "contact_strains_percent": [-3.8, -3.8], "area_angstrom2": 27.3, "formula": "Au23O27Zn27", "electron_barrier_eV": 0.35, "hole_barrier_eV": 2.15, "interface_energy_J_per_m2": 0.92, "rough_electron_barrier_at_the_opposite_face_eV": 1.05, "k_mesh": [6, 6, 1], "largest_force_eV_per_angstrom": 0.06, "relaxation_settled": true, "thickest_mixed_layer_angstrom": 0.0, "contact_atoms": 23, "contact_atoms_over_3.6_angstrom_from_the_semiconductors": 16, "structure_from_the_learned_potential": {"lattice_angstrom": [[0.0, 5.61, 0.0], [-4.858, -2.805, 0.0], [0.107, 1.626, 38.761]], "species": ["Au", "Au", "Au", "Au", "Au", "Au", "Au", "O", "O", "O", "Zn", "Zn", "Zn", "O", "O", "O", "Zn", "Zn", "Zn", "O", "O", "O", "Zn", "Zn", "Zn", "O", "O", "O", "Zn", "Zn", "Zn", "O", "O", "O", "Zn", "Zn", "Zn", "O", "O", "O", "Zn", "Zn", "Zn", "O", "O", "O", "Zn", "Zn", "Zn", "O", "O", "O", "Zn", "Zn", "Zn", "O", "O", "O", "Zn", "Zn", "Zn", "Au", "Au", "Au", "Au", "Au", "Au", "Au", "Au", "Au", "Au", "Au", "Au", "Au", "Au", "Au", "Au"], "cartesian_positions_angstrom": [[-1.84, 2.893, -15.403], [-1.819, 0.073, -15.293], [-4.244, 1.485, -15.291], [-4.258, -1.312, -14.967], [-0.445, -0.19, -12.882], [-3.3, 0.475, -12.875], [-1.304, 2.621, -12.818], [-0.013, 5.603, -10.712], [-3.236, 0.018, -10.705], [-1.601, 2.798, -10.664], [-3.247, 1.888, -10.116], [-1.635, -0.935, -10.115], [-4.828, -0.952, -10.116], [-3.24, 1.876, -8.131], [-1.622, -0.933, -8.131], [-4.85, -0.937, -8.132], [-1.615, 2.804, -7.518], [-3.238, 0.006, -7.509], [-0.003, 5.609, -7.508], [-3.238, 0.002, -5.529], [-0.0, 0.001, -5.528], [-1.618, 2.806, -5.535], [-0.0, 1.871, -4.91], [-1.62, 4.673, -4.91], [-3.237, 1.872, -4.91], [0.0, 1.87, -2.929], [-1.619, 4.675, -2.929], [-3.239, 1.87, -2.929], [-3.239, 0.0, -2.296], [0.0, 0.0, -2.296], [-1.619, 2.805, -2.296], [-3.239, 0.0, -0.316], [0.0, 0.0, -0.316], [-1.619, 2.805, -0.316], [0.0, 1.87, 0.316], [-1.619, 4.675, 0.316], [-3.239, 1.87, 0.316], [0.0, 1.87, 2.296], [-1.619, 4.675, 2.296], [-3.239, 1.87, 2.296], [-3.239, 0.0, 2.929], [0.0, 0.0, 2.929], [-1.619, 2.805, 2.929], [-3.24, 0.002, 4.912], [0.001, -0.002, 4.912], [-1.624, 2.803, 4.912], [-0.002, 1.868, 5.52], [-1.622, 4.673, 5.521], [-3.241, 1.868, 5.536], [-0.003, 1.867, 7.507], [-1.623, -0.938, 7.508], [-3.242, 1.867, 7.53], [-1.614, 2.807, 8.12], [-3.243, -0.013, 8.12], [-0.013, 0.003, 8.12], [-3.245, -0.02, 10.112], [-1.612, 2.807, 10.112], [-0.018, 0.004, 10.111], [-3.245, 1.865, 10.674], [-1.626, 4.67, 10.813], [-0.007, 1.864, 10.82], [-0.841, 0.46, 13.171], [-0.811, 3.266, 13.169], [-3.256, -0.968, 13.17], [-3.255, 1.853, 13.276], [-1.62, 4.646, 15.783], [-1.617, 1.84, 15.823], [-4.05, 0.436, 15.828], [-4.053, 3.245, 15.827], [-2.424, 3.233, 18.362], [0.007, 4.635, 18.39], [-2.424, 0.427, 18.389], [0.007, 1.83, 18.385], [-3.254, 1.799, 20.974], [-0.816, 3.2, 20.909], [-3.259, -0.996, 20.936], [-0.82, 0.404, 20.924]]}, "structure_relaxed_in_r2scan": {"lattice_angstrom": [[0.0, 5.61, 0.0], [-4.858, -2.805, 0.0], [0.141, 1.66, 38.707]], "species": ["Au", "Au", "Au", "Au", "Au", "Au", "Au", "O", "O", "O", "Zn", "Zn", "Zn", "O", "O", "O", "Zn", "Zn", "Zn", "O", "O", "O", "Zn", "Zn", "Zn", "O", "O", "O", "Zn", "Zn", "Zn", "O", "O", "O", "Zn", "Zn", "Zn", "O", "O", "O", "Zn", "Zn", "Zn", "O", "O", "O", "Zn", "Zn", "Zn", "O", "O", "O", "Zn", "Zn", "Zn", "O", "O", "O", "Zn", "Zn", "Zn", "Au", "Au", "Au", "Au", "Au", "Au", "Au", "Au", "Au", "Au", "Au", "Au", "Au", "Au", "Au", "Au"], "cartesian_positions_angstrom": [[-1.835, 2.906, -15.406], [-1.822, 0.095, -15.284], [-4.25, 1.5, -15.28], [-4.258, -1.296, -14.966], [-0.429, -0.196, -12.884], [-3.283, 0.468, -12.878], [-1.302, 2.623, -12.829], [-0.013, 5.605, -10.709], [-3.239, 0.015, -10.704], [-1.606, 2.799, -10.663], [-3.247, 1.886, -10.118], [-1.634, -0.933, -10.116], [-4.834, -0.948, -10.115], [-3.242, 1.876, -8.128], [-1.624, -0.932, -8.128], [-4.852, -0.937, -8.127], [-1.617, 2.805, -7.519], [-3.239, 0.006, -7.51], [-0.004, 5.61, -7.509], [-3.239, 0.002, -5.527], [-0.001, 0.001, -5.526], [-1.619, 2.806, -5.533], [-0.001, 1.871, -4.912], [-1.62, 4.674, -4.912], [-3.238, 1.872, -4.912], [0.0, 1.87, -2.929], [-1.619, 4.675, -2.929], [-3.239, 1.87, -2.929], [-3.239, 0.0, -2.296], [0.0, 0.0, -2.296], [-1.619, 2.805, -2.296], [-3.239, 0.0, -0.316], [0.0, 0.0, -0.316], [-1.619, 2.805, -0.316], [0.0, 1.87, 0.316], [-1.619, 4.675, 0.316], [-3.239, 1.87, 0.316], [0.0, 1.87, 2.296], [-1.619, 4.675, 2.296], [-3.239, 1.87, 2.296], [-3.239, 0.0, 2.929], [0.0, 0.0, 2.929], [-1.619, 2.805, 2.929], [-3.241, 0.002, 4.908], [0.001, -0.004, 4.909], [-1.625, 2.801, 4.909], [-0.002, 1.868, 5.525], [-1.622, 4.673, 5.526], [-3.241, 1.868, 5.546], [-0.004, 1.866, 7.503], [-1.625, -0.938, 7.503], [-3.243, 1.866, 7.531], [-1.612, 2.808, 8.138], [-3.244, -0.017, 8.139], [-0.016, 0.003, 8.136], [-3.247, -0.024, 10.121], [-1.611, 2.806, 10.119], [-0.021, 0.001, 10.117], [-3.246, 1.864, 10.676], [-1.625, 4.668, 10.857], [-0.009, 1.859, 10.858], [-0.846, 0.443, 13.164], [-0.815, 3.246, 13.161], [-3.257, -0.989, 13.157], [-3.26, 1.838, 13.289], [-1.626, 4.638, 15.791], [-1.622, 1.832, 15.831], [-4.055, 0.429, 15.832], [-4.059, 3.238, 15.831], [-2.424, 3.237, 18.349], [0.008, 4.638, 18.38], [-2.424, 0.432, 18.383], [0.008, 1.834, 18.377], [-3.245, 1.823, 20.953], [-0.809, 3.224, 20.885], [-3.251, -0.972, 20.915], [-0.811, 0.428, 20.891]]}}, {"contact_face": "(100)", "contact_strains_percent": [-2.8, -3.8], "area_angstrom2": 63.6, "formula": "Au55O63Zn63", "electron_barrier_eV": 0.41, "hole_barrier_eV": 2.09, "interface_energy_J_per_m2": 1.02, "rough_electron_barrier_at_the_opposite_face_eV": 1.05, "k_mesh": [6, 2, 1], "largest_force_eV_per_angstrom": 0.047, "relaxation_settled": true, "thickest_mixed_layer_angstrom": 0.0, "contact_atoms": 55, "contact_atoms_over_3.6_angstrom_from_the_semiconductors": 40, "structure_from_the_learned_potential": {"lattice_angstrom": [[0.0, 5.61, 0.0], [-11.336, -2.805, 0.0], [4.184, 3.541, 39.131]], "species": ["Au", "Au", "Au", "Au", "Au", "Au", "Au", "Au", "Au", "Au", "Au", "Au", "Au", "Au", "Au", "O", "O", "O", "O", "O", "O", "O", "Zn", "Zn", "Zn", "Zn", "Zn", "Zn", "Zn", "O", "O", "O", "O", "O", "O", "O", "Zn", "Zn", "Zn", "Zn", "Zn", "Zn", "Zn", "O", "O", "O", "O", "O", "O", "O", "Zn", "Zn", "Zn", "Zn", "Zn", "Zn", "Zn", "O", "O", "O", "O", "O", "O", "O", "Zn", "Zn", "Zn", "Zn", "Zn", "Zn", "Zn", "O", "O", "O", "O", "O", "O", "O", "Zn", "Zn", "Zn", "Zn", "Zn", "Zn", "Zn", "O", "O", "O", "O", "O", "O", "O", "Zn", "Zn", "Zn", "Zn", "Zn", "Zn", "Zn", "O", "O", "O", "O", "O", "O", "O", "Zn", "Zn", "Zn", "Zn", "Zn", "Zn", "Zn", "O", "O", "O", "O", "O", "O", "O", "Zn", "Zn", "Zn", "Zn", "Zn", "Zn", "Zn", "O", "O", "O", "O", "O", "O", "O", "Zn", "Zn", "Zn", "Zn", "Zn", "Zn", "Zn", "Au", "Au", "Au", "Au", "Au", "Au", "Au", "Au", "Au", "Au", "Au", "Au", "Au", "Au", "Au", "Au", "Au", "Au", "Au", "Au", "Au", "Au", "Au", "Au", "Au", "Au", "Au", "Au", "Au", "Au", "Au", "Au", "Au", "Au", "Au", "Au", "Au", "Au", "Au", "Au"], "cartesian_positions_angstrom": [[-6.272, 1.413, -15.072], [-3.423, 1.406, -15.069], [-3.424, 4.197, -15.07], [-6.271, -1.406, -15.068], [-0.597, 1.413, -15.024], [-9.096, -1.389, -15.019], [-9.097, 1.42, -15.019], [-0.599, 4.213, -15.015], [-2.009, 2.793, -12.93], [-4.847, 2.773, -12.926], [-7.685, 2.82, -12.93], [-10.603, 2.821, -12.916], [-10.429, 0.016, -12.914], [-6.364, 0.007, -12.741], [-3.357, -0.013, -12.739], [-11.293, 2.806, -10.769], [-9.754, 0.001, -10.766], [-1.64, 2.804, -10.72], [-8.071, 2.805, -10.72], [-4.856, 2.809, -10.667], [-6.479, 0.003, -10.599], [-3.232, 0.002, -10.599], [-1.561, 4.676, -10.163], [-8.149, -0.933, -10.162], [-9.686, 1.854, -10.144], [-0.025, 1.853, -10.144], [-3.242, 1.89, -10.072], [-6.47, 1.89, -10.071], [-4.856, -0.954, -10.054], [-9.71, 1.87, -8.155], [-1.6, 4.677, -8.159], [-8.113, -0.932, -8.158], [-11.338, -0.935, -8.155], [-3.234, 1.875, -8.094], [-6.479, 1.875, -8.093], [-4.857, -0.938, -8.078], [-11.326, 2.808, -7.526], [-9.724, 0.003, -7.526], [-3.217, -0.007, -7.515], [-6.497, -0.007, -7.514], [-8.107, 2.817, -7.515], [-1.608, 2.817, -7.515], [-4.857, 2.798, -7.477], [-9.718, 0.002, -5.542], [-6.484, -0.0, -5.527], [-8.102, 2.809, -5.532], [-3.231, -0.0, -5.528], [-4.858, 2.804, -5.502], [0.003, 0.002, -5.542], [-1.613, 2.809, -5.532], [0.002, 1.868, -4.912], [-8.102, -0.934, -4.91], [-9.718, 1.868, -4.912], [-4.858, -0.928, -4.912], [-6.485, 1.868, -4.911], [-1.614, 4.676, -4.91], [-3.231, 1.868, -4.911], [0.0, 1.87, -2.929], [-8.097, -0.935, -2.929], [-9.716, 1.87, -2.929], [-4.858, -0.935, -2.929], [-6.478, 1.87, -2.929], [-1.619, 4.675, -2.929], [-3.239, 1.87, -2.929], [-9.716, 0.0, -2.296], [-6.478, 0.0, -2.296], [-8.097, 2.805, -2.296], [-3.239, 0.0, -2.296], [-4.858, 2.805, -2.296], [0.0, 0.0, -2.296], [-1.619, 2.805, -2.296], [-9.716, 0.0, -0.316], [-6.478, 0.0, -0.316], [-8.097, 2.805, -0.316], [-3.239, 0.0, -0.316], [-4.858, 2.805, -0.316], [0.0, 0.0, -0.316], [-1.619, 2.805, -0.316], [0.0, 1.87, 0.316], [-8.097, -0.935, 0.316], [-9.716, 1.87, 0.316], [-4.858, -0.935, 0.316], [-6.478, 1.87, 0.316], [-1.619, 4.675, 0.316], [-3.239, 1.87, 0.316], [0.0, 1.87, 2.296], [-8.097, -0.935, 2.296], [-9.716, 1.87, 2.296], [-4.858, -0.935, 2.296], [-6.478, 1.87, 2.296], [-1.619, 4.675, 2.296], [-3.239, 1.87, 2.296], [-9.716, 0.0, 2.929], [-6.478, 0.0, 2.929], [-8.097, 2.805, 2.929], [-3.239, 0.0, 2.929], [-4.858, 2.805, 2.929], [0.0, 0.0, 2.929], [-1.619, 2.805, 2.929], [-9.717, 0.001, 4.911], [-6.479, 0.001, 4.91], [-8.098, 2.805, 4.912], [-3.24, 0.001, 4.91], [-4.859, 2.805, 4.913], [-0.001, 0.001, 4.911], [-1.62, 2.805, 4.912], [-0.0, 1.87, 5.528], [-8.098, -0.934, 5.526], [-9.718, 1.869, 5.529], [-4.86, -0.934, 5.526], [-6.479, 1.868, 5.53], [-1.622, 4.675, 5.526], [-3.24, 1.868, 5.53], [-4.86, -0.932, 7.511], [-8.096, -0.932, 7.513], [-1.624, 4.677, 7.513], [-11.334, -0.935, 7.516], [-9.721, 1.868, 7.516], [-6.481, 1.864, 7.519], [-3.238, 1.865, 7.518], [-4.86, 2.808, 8.11], [-8.102, 2.808, 8.114], [-1.618, 2.808, 8.116], [-0.007, -0.001, 8.124], [-9.714, -0.002, 8.128], [-3.244, -0.006, 8.134], [-6.478, -0.007, 8.137], [-4.861, 2.807, 10.097], [-8.1, 2.808, 10.102], [-1.623, 2.808, 10.105], [-0.006, 5.607, 10.115], [-9.716, -0.005, 10.12], [-3.246, -0.012, 10.129], [-6.477, -0.014, 10.132], [-6.481, 1.882, 10.74], [-3.243, 1.883, 10.743], [-9.721, 1.881, 10.77], [-0.003, 1.878, 10.781], [-1.628, 4.673, 10.819], [-8.096, -0.941, 10.829], [-4.863, -0.95, 10.847], [-6.328, 3.553, 13.04], [-3.48, 3.545, 13.048], [-9.174, -2.093, 13.079], [-0.632, 3.51, 13.084], [-0.678, 0.704, 13.106], [-9.13, 0.71, 13.111], [-3.5, 0.736, 13.135], [-6.312, 0.743, 13.14], [-4.904, -0.664, 15.319], [-10.582, -0.676, 15.32], [-2.066, 4.937, 15.32], [-7.744, -0.669, 15.319], [-2.078, 2.142, 15.327], [-10.565, 2.129, 15.32], [-7.734, 2.147, 15.327], [-4.905, 2.156, 15.33], [-9.159, -2.066, 17.504], [-0.656, 0.737, 17.508], [-3.489, 0.743, 17.509], [-6.325, 0.744, 17.507], [-9.159, 0.738, 17.507], [-0.656, 3.542, 17.507], [-3.49, 3.55, 17.505], [-6.324, 3.551, 17.502], [-10.574, -0.661, 19.698], [-2.078, 2.147, 19.699], [-4.909, 2.149, 19.696], [-7.744, 2.146, 19.694], [-10.575, 2.138, 19.698], [-2.078, 4.946, 19.698], [-4.91, -0.657, 19.694], [-7.744, -0.659, 19.694], [-0.661, 3.543, 21.894], [-3.506, 3.551, 21.917], [-6.315, 3.552, 21.882], [-9.15, -2.064, 21.876], [-0.661, 0.738, 21.867], [-3.508, 0.746, 21.876], [-6.343, 0.747, 21.884], [-9.152, 0.74, 21.917]]}, "structure_relaxed_in_r2scan": {"lattice_angstrom": [[0.0, 5.61, 0.0], [-11.336, -2.805, 0.0], [4.189, 3.543, 39.044]], "species": ["Au", "Au", "Au", "Au", "Au", "Au", "Au", "Au", "Au", "Au", "Au", "Au", "Au", "Au", "Au", "O", "O", "O", "O", "O", "O", "O", "Zn", "Zn", "Zn", "Zn", "Zn", "Zn", "Zn", "O", "O", "O", "O", "O", "O", "O", "Zn", "Zn", "Zn", "Zn", "Zn", "Zn", "Zn", "O", "O", "O", "O", "O", "O", "O", "Zn", "Zn", "Zn", "Zn", "Zn", "Zn", "Zn", "O", "O", "O", "O", "O", "O", "O", "Zn", "Zn", "Zn", "Zn", "Zn", "Zn", "Zn", "O", "O", "O", "O", "O", "O", "O", "Zn", "Zn", "Zn", "Zn", "Zn", "Zn", "Zn", "O", "O", "O", "O", "O", "O", "O", "Zn", "Zn", "Zn", "Zn", "Zn", "Zn", "Zn", "O", "O", "O", "O", "O", "O", "O", "Zn", "Zn", "Zn", "Zn", "Zn", "Zn", "Zn", "O", "O", "O", "O", "O", "O", "O", "Zn", "Zn", "Zn", "Zn", "Zn", "Zn", "Zn", "O", "O", "O", "O", "O", "O", "O", "Zn", "Zn", "Zn", "Zn", "Zn", "Zn", "Zn", "Au", "Au", "Au", "Au", "Au", "Au", "Au", "Au", "Au", "Au", "Au", "Au", "Au", "Au", "Au", "Au", "Au", "Au", "Au", "Au", "Au", "Au", "Au", "Au", "Au", "Au", "Au", "Au", "Au", "Au", "Au", "Au", "Au", "Au", "Au", "Au", "Au", "Au", "Au", "Au"], "cartesian_positions_angstrom": [[-6.273, 1.414, -15.068], [-3.422, 1.404, -15.065], [-3.428, 4.194, -15.064], [-6.276, -1.406, -15.061], [-0.601, 1.41, -14.995], [-9.1, -1.385, -14.989], [-9.096, 1.42, -14.991], [-0.602, 4.214, -14.988], [-2.002, 2.798, -12.938], [-4.851, 2.785, -12.954], [-7.698, 2.839, -12.936], [-10.611, 2.829, -12.907], [-10.425, 0.022, -12.907], [-6.375, 0.012, -12.75], [-3.344, -0.009, -12.749], [-11.296, 2.804, -10.76], [-9.752, 0.0, -10.757], [-1.638, 2.802, -10.726], [-8.073, 2.803, -10.726], [-4.856, 2.807, -10.684], [-6.484, -0.0, -10.605], [-3.229, -0.002, -10.605], [-1.563, 4.671, -10.162], [-8.149, -0.938, -10.159], [-9.687, 1.854, -10.142], [-0.025, 1.853, -10.143], [-3.244, 1.89, -10.082], [-6.468, 1.891, -10.081], [-4.857, -0.958, -10.064], [-9.71, 1.868, -8.153], [-1.601, 4.674, -8.159], [-8.113, -0.935, -8.157], [-11.34, -0.938, -8.154], [-3.236, 1.874, -8.102], [-6.478, 1.874, -8.101], [-4.857, -0.939, -8.087], [-11.326, 2.805, -7.526], [-9.724, 0.0, -7.526], [-3.218, -0.007, -7.517], [-6.496, -0.007, -7.516], [-8.105, 2.814, -7.514], [-1.61, 2.814, -7.515], [-4.857, 2.798, -7.481], [-9.719, 0.001, -5.541], [-6.484, -0.002, -5.53], [-8.102, 2.807, -5.532], [-3.232, -0.002, -5.53], [-4.858, 2.803, -5.505], [0.003, 0.0, -5.541], [-1.614, 2.807, -5.532], [0.002, 1.868, -4.912], [-8.101, -0.934, -4.91], [-9.718, 1.868, -4.912], [-4.858, -0.928, -4.913], [-6.484, 1.868, -4.911], [-1.614, 4.676, -4.91], [-3.232, 1.868, -4.911], [0.0, 1.87, -2.929], [-8.097, -0.935, -2.929], [-9.716, 1.87, -2.929], [-4.858, -0.935, -2.929], [-6.478, 1.87, -2.929], [-1.619, 4.675, -2.929], [-3.239, 1.87, -2.929], [-9.716, 0.0, -2.296], [-6.478, 0.0, -2.296], [-8.097, 2.805, -2.296], [-3.239, 0.0, -2.296], [-4.858, 2.805, -2.296], [0.0, 0.0, -2.296], [-1.619, 2.805, -2.296], [-9.716, 0.0, -0.316], [-6.478, 0.0, -0.316], [-8.097, 2.805, -0.316], [-3.239, 0.0, -0.316], [-4.858, 2.805, -0.316], [0.0, 0.0, -0.316], [-1.619, 2.805, -0.316], [0.0, 1.87, 0.316], [-8.097, -0.935, 0.316], [-9.716, 1.87, 0.316], [-4.858, -0.935, 0.316], [-6.478, 1.87, 0.316], [-1.619, 4.675, 0.316], [-3.239, 1.87, 0.316], [0.0, 1.87, 2.296], [-8.097, -0.935, 2.296], [-9.716, 1.87, 2.296], [-4.858, -0.935, 2.296], [-6.478, 1.87, 2.296], [-1.619, 4.675, 2.296], [-3.239, 1.87, 2.296], [-9.716, 0.0, 2.929], [-6.478, 0.0, 2.929], [-8.097, 2.805, 2.929], [-3.239, 0.0, 2.929], [-4.858, 2.805, 2.929], [0.0, 0.0, 2.929], [-1.619, 2.805, 2.929], [-9.717, 0.001, 4.91], [-6.479, 0.001, 4.908], [-8.098, 2.805, 4.912], [-3.24, 0.001, 4.908], [-4.859, 2.805, 4.913], [-0.001, 0.001, 4.91], [-1.62, 2.806, 4.912], [0.0, 1.871, 5.537], [-8.097, -0.932, 5.534], [-9.719, 1.87, 5.537], [-4.859, -0.932, 5.533], [-6.479, 1.869, 5.538], [-1.622, 4.677, 5.535], [-3.239, 1.869, 5.538], [-4.86, -0.927, 7.514], [-8.095, -0.929, 7.516], [-1.626, 4.68, 7.516], [-11.333, -0.933, 7.52], [-9.722, 1.87, 7.52], [-6.481, 1.866, 7.522], [-3.238, 1.867, 7.522], [-4.859, 2.813, 8.128], [-8.102, 2.811, 8.135], [-1.617, 2.811, 8.138], [-0.007, 0.001, 8.148], [-9.713, 0.0, 8.153], [-3.244, -0.002, 8.16], [-6.477, -0.004, 8.16], [-4.86, 2.815, 10.102], [-8.099, 2.812, 10.111], [-1.619, 2.812, 10.116], [-0.005, 5.607, 10.128], [-9.714, -0.004, 10.136], [-3.245, -0.005, 10.144], [-6.477, -0.008, 10.146], [-6.479, 1.892, 10.763], [-3.24, 1.894, 10.775], [-9.721, 1.885, 10.805], [0.002, 1.88, 10.814], [-1.63, 4.68, 10.857], [-8.09, -0.935, 10.871], [-4.861, -0.94, 10.89], [-6.336, 3.557, 13.013], [-3.467, 3.546, 13.029], [-9.195, -2.097, 13.061], [-0.617, 3.507, 13.075], [-0.695, 0.7, 13.11], [-9.125, 0.706, 13.123], [-3.509, 0.734, 13.14], [-6.314, 0.742, 13.144], [-4.907, -0.67, 15.309], [-10.585, -0.685, 15.314], [-2.067, 4.931, 15.313], [-7.745, -0.677, 15.311], [-2.08, 2.136, 15.316], [-10.566, 2.124, 15.314], [-7.732, 2.143, 15.314], [-4.908, 2.154, 15.317], [-9.16, -2.072, 17.476], [-0.658, 0.73, 17.492], [-3.492, 0.738, 17.482], [-6.324, 0.74, 17.486], [-9.158, 0.733, 17.487], [-0.656, 3.536, 17.478], [-3.492, 3.544, 17.484], [-6.326, 3.547, 17.479], [-10.571, -0.665, 19.663], [-2.081, 2.145, 19.665], [-4.912, 2.148, 19.674], [-7.742, 2.142, 19.672], [-10.573, 2.131, 19.664], [-2.082, 4.94, 19.663], [-4.913, -0.658, 19.668], [-7.74, -0.664, 19.669], [-0.66, 3.54, 21.827], [-3.505, 3.551, 21.865], [-6.316, 3.553, 21.844], [-9.148, -2.068, 21.817], [-0.661, 0.736, 21.803], [-3.508, 0.746, 21.817], [-6.34, 0.745, 21.845], [-9.15, 0.735, 21.865]]}}, {"contact_face": "(110)", "contact_strains_percent": [-1.8, -3.8], "area_angstrom2": 45.4, "formula": "Au34O45Zn45", "electron_barrier_eV": 0.24, "hole_barrier_eV": 2.26, "interface_energy_J_per_m2": 1.19, "rough_electron_barrier_at_the_opposite_face_eV": 1.27, "k_mesh": [6, 4, 1], "largest_force_eV_per_angstrom": 0.05, "relaxation_settled": true, "thickest_mixed_layer_angstrom": 0.0, "contact_atoms": 34, "contact_atoms_over_3.6_angstrom_from_the_semiconductors": 24, "structure_from_the_learned_potential": {"lattice_angstrom": [[0.0, 5.61, 0.0], [-8.097, -2.805, 0.0], [3.388, -0.901, 37.334]], "species": ["Au", "Au", "Au", "Au", "Au", "Au", "Au", "Au", "Au", "Au", "Au", "Au", "O", "O", "O", "O", "O", "Zn", "Zn", "Zn", "Zn", "Zn", "O", "O", "O", "O", "O", "Zn", "Zn", "Zn", "Zn", "Zn", "O", "O", "O", "O", "O", "Zn", "Zn", "Zn", "Zn", "Zn", "O", "O", "O", "O", "O", "Zn", "Zn", "Zn", "Zn", "Zn", "O", "O", "O", "O", "O", "Zn", "Zn", "Zn", "Zn", "Zn", "O", "O", "O", "O", "O", "Zn", "Zn", "Zn", "Zn", "Zn", "O", "O", "O", "O", "O", "Zn", "Zn", "Zn", "Zn", "Zn", "O", "O", "O", "O", "O", "Zn", "Zn", "Zn", "Zn", "Zn", "O", "O", "O", "O", "O", "Zn", "Zn", "Zn", "Zn", "Zn", "Au", "Au", "Au", "Au", "Au", "Au", "Au", "Au", "Au", "Au", "Au", "Au", "Au", "Au", "Au", "Au", "Au", "Au", "Au", "Au", "Au", "Au"], "cartesian_positions_angstrom": [[-1.239, 0.04, -15.743], [-5.289, 0.04, -15.74], [-5.27, 2.845, -15.695], [-1.256, 2.845, -15.695], [-7.312, 1.439, -14.218], [-7.314, -1.369, -14.219], [-3.263, 4.273, -14.181], [-3.262, 1.408, -14.182], [-1.249, 2.837, -12.799], [-5.275, 2.836, -12.799], [-1.205, 0.032, -12.736], [-5.325, 0.032, -12.743], [-0.059, 5.605, -10.732], [-6.421, -0.005, -10.73], [-4.879, 2.802, -10.651], [-1.598, 2.802, -10.646], [-3.234, -0.001, -10.696], [-8.033, -0.952, -10.151], [-6.544, 1.856, -10.152], [-3.24, 1.835, -10.138], [-4.803, -0.934, -10.065], [-1.668, 4.674, -10.056], [-6.49, 1.872, -8.152], [-8.084, -0.933, -8.15], [-3.239, 1.875, -8.13], [-4.857, -0.935, -8.088], [-1.619, 4.674, -8.081], [-3.24, 0.013, -7.497], [-1.613, 2.79, -7.523], [-4.866, 2.792, -7.524], [-6.482, 0.01, -7.516], [-8.092, -2.794, -7.513], [-6.48, 0.004, -5.529], [-3.239, 0.003, -5.512], [-4.861, 2.803, -5.532], [0.003, 0.004, -5.527], [-1.617, 2.802, -5.531], [0.0, 1.871, -4.913], [-4.861, -0.938, -4.919], [-6.478, 1.87, -4.913], [-1.618, 4.672, -4.919], [-3.239, 1.874, -4.914], [0.0, 1.87, -2.929], [-4.858, -0.935, -2.929], [-6.478, 1.87, -2.929], [-1.619, 4.675, -2.929], [-3.239, 1.87, -2.929], [-6.478, 0.0, -2.296], [-3.239, 0.0, -2.296], [-4.858, 2.805, -2.296], [0.0, 0.0, -2.296], [-1.619, 2.805, -2.296], [-6.478, 0.0, -0.316], [-3.239, 0.0, -0.316], [-4.858, 2.805, -0.316], [0.0, 0.0, -0.316], [-1.619, 2.805, -0.316], [0.0, 1.87, 0.316], [-4.858, -0.935, 0.316], [-6.478, 1.87, 0.316], [-1.619, 4.675, 0.316], [-3.239, 1.87, 0.316], [0.0, 1.87, 2.296], [-4.858, -0.935, 2.296], [-6.478, 1.87, 2.296], [-1.619, 4.675, 2.296], [-3.239, 1.87, 2.296], [-6.478, 0.0, 2.929], [-3.239, 0.0, 2.929], [-4.858, 2.805, 2.929], [0.0, 0.0, 2.929], [-1.619, 2.805, 2.929], [-6.479, -0.0, 4.914], [-3.236, -0.001, 4.913], [-4.858, 2.805, 4.912], [0.002, 0.003, 4.912], [-1.613, 2.805, 4.914], [0.002, 1.867, 5.539], [-4.858, -0.934, 5.524], [-6.479, 1.87, 5.525], [-1.615, 4.674, 5.527], [-3.236, 1.87, 5.52], [-3.233, 1.873, 7.506], [-6.479, 1.87, 7.513], [-1.609, 4.675, 7.516], [-4.856, -0.932, 7.512], [-8.094, -0.942, 7.533], [-3.232, 0.002, 8.106], [-6.473, 0.005, 8.123], [-4.857, 2.803, 8.108], [-1.621, 2.807, 8.123], [-8.092, 2.796, 8.144], [-3.229, -0.001, 10.091], [-4.855, 2.796, 10.093], [-1.612, 2.808, 10.118], [-6.48, 0.006, 10.119], [-8.088, 2.788, 10.149], [-8.094, -0.939, 10.727], [-4.844, -0.932, 10.754], [-1.62, 4.672, 10.812], [-3.246, 1.87, 10.795], [-6.463, 1.865, 10.832], [-5.291, 0.553, 13.029], [-5.382, 3.359, 13.041], [-2.494, 0.558, 13.04], [-2.589, 3.36, 13.047], [-7.985, 1.756, 13.248], [-7.982, -1.033, 13.351], [-1.831, 4.755, 15.427], [-6.013, 1.946, 15.431], [-5.98, -0.851, 15.456], [-1.869, 1.956, 15.458], [-3.925, 3.349, 16.894], [-7.972, -2.256, 16.975], [-3.922, 0.543, 16.893], [-7.972, 0.546, 16.982], [-5.932, -0.858, 18.508], [-1.915, 1.948, 18.51], [-5.931, 1.947, 18.496], [-1.918, 4.752, 18.496], [-7.973, 0.542, 20.048], [-3.924, 3.349, 20.043], [-7.973, -2.26, 20.044], [-3.924, 0.543, 20.043]]}, "structure_relaxed_in_r2scan": {"lattice_angstrom": [[0.0, 5.61, 0.0], [-8.097, -2.805, 0.0], [3.388, -0.902, 37.206]], "species": ["Au", "Au", "Au", "Au", "Au", "Au", "Au", "Au", "Au", "Au", "Au", "Au", "O", "O", "O", "O", "O", "Zn", "Zn", "Zn", "Zn", "Zn", "O", "O", "O", "O", "O", "Zn", "Zn", "Zn", "Zn", "Zn", "O", "O", "O", "O", "O", "Zn", "Zn", "Zn", "Zn", "Zn", "O", "O", "O", "O", "O", "Zn", "Zn", "Zn", "Zn", "Zn", "O", "O", "O", "O", "O", "Zn", "Zn", "Zn", "Zn", "Zn", "O", "O", "O", "O", "O", "Zn", "Zn", "Zn", "Zn", "Zn", "O", "O", "O", "O", "O", "Zn", "Zn", "Zn", "Zn", "Zn", "O", "O", "O", "O", "O", "Zn", "Zn", "Zn", "Zn", "Zn", "O", "O", "O", "O", "O", "Zn", "Zn", "Zn", "Zn", "Zn", "Au", "Au", "Au", "Au", "Au", "Au", "Au", "Au", "Au", "Au", "Au", "Au", "Au", "Au", "Au", "Au", "Au", "Au", "Au", "Au", "Au", "Au"], "cartesian_positions_angstrom": [[-1.244, 0.046, -15.713], [-5.286, 0.046, -15.709], [-5.268, 2.85, -15.67], [-1.26, 2.85, -15.67], [-7.316, 1.447, -14.224], [-7.313, -1.362, -14.229], [-3.263, 4.28, -14.183], [-3.262, 1.415, -14.18], [-1.246, 2.85, -12.803], [-5.28, 2.849, -12.804], [-1.199, 0.048, -12.739], [-5.334, 0.043, -12.749], [-0.064, 5.608, -10.742], [-6.417, -0.001, -10.739], [-4.885, 2.8, -10.664], [-1.597, 2.8, -10.658], [-3.234, -0.002, -10.721], [-8.028, -0.952, -10.152], [-6.55, 1.856, -10.151], [-3.242, 1.831, -10.151], [-4.799, -0.934, -10.068], [-1.673, 4.674, -10.057], [-6.492, 1.87, -8.156], [-8.083, -0.935, -8.157], [-3.24, 1.873, -8.144], [-4.856, -0.937, -8.095], [-1.621, 4.672, -8.087], [-3.24, 0.013, -7.497], [-1.613, 2.788, -7.522], [-4.865, 2.79, -7.523], [-6.48, 0.008, -7.514], [-8.093, -2.796, -7.511], [-6.479, 0.002, -5.53], [-3.239, 0.003, -5.516], [-4.86, 2.801, -5.535], [0.002, 0.002, -5.528], [-1.617, 2.8, -5.534], [0.0, 1.871, -4.91], [-4.861, -0.938, -4.916], [-6.477, 1.87, -4.91], [-1.617, 4.672, -4.916], [-3.239, 1.874, -4.911], [0.0, 1.87, -2.929], [-4.858, -0.935, -2.929], [-6.478, 1.87, -2.929], [-1.619, 4.675, -2.929], [-3.239, 1.87, -2.929], [-6.478, 0.0, -2.296], [-3.239, 0.0, -2.296], [-4.858, 2.805, -2.296], [0.0, 0.0, -2.296], [-1.619, 2.805, -2.296], [-6.478, 0.0, -0.316], [-3.239, 0.0, -0.316], [-4.858, 2.805, -0.316], [0.0, 0.0, -0.316], [-1.619, 2.805, -0.316], [0.0, 1.87, 0.316], [-4.858, -0.935, 0.316], [-6.478, 1.87, 0.316], [-1.619, 4.675, 0.316], [-3.239, 1.87, 0.316], [0.0, 1.87, 2.296], [-4.858, -0.935, 2.296], [-6.478, 1.87, 2.296], [-1.619, 4.675, 2.296], [-3.239, 1.87, 2.296], [-6.478, 0.0, 2.929], [-3.239, 0.0, 2.929], [-4.858, 2.805, 2.929], [0.0, 0.0, 2.929], [-1.619, 2.805, 2.929], [-6.479, -0.002, 4.916], [-3.236, -0.002, 4.914], [-4.857, 2.804, 4.913], [0.002, 0.003, 4.914], [-1.612, 2.804, 4.915], [0.002, 1.867, 5.549], [-4.858, -0.935, 5.532], [-6.478, 1.87, 5.532], [-1.614, 4.674, 5.533], [-3.235, 1.87, 5.527], [-3.234, 1.872, 7.512], [-6.478, 1.869, 7.518], [-1.608, 4.673, 7.519], [-4.856, -0.933, 7.518], [-8.094, -0.945, 7.541], [-3.23, 0.002, 8.128], [-6.471, 0.005, 8.144], [-4.856, 2.802, 8.133], [-1.623, 2.807, 8.145], [-8.091, 2.791, 8.165], [-3.226, -0.004, 10.104], [-4.853, 2.796, 10.112], [-1.614, 2.804, 10.133], [-6.479, 0.005, 10.133], [-8.086, 2.782, 10.164], [-8.094, -0.94, 10.732], [-4.836, -0.93, 10.787], [-1.618, 4.668, 10.857], [-3.251, 1.863, 10.832], [-6.458, 1.866, 10.875], [-5.26, 0.607, 13.033], [-5.382, 3.401, 13.052], [-2.485, 0.542, 13.048], [-2.612, 3.348, 13.056], [-7.987, 1.694, 13.238], [-7.984, -1.091, 13.366], [-1.836, 4.754, 15.408], [-6.015, 1.965, 15.407], [-5.977, -0.827, 15.432], [-1.876, 1.956, 15.437], [-3.929, 3.353, 16.845], [-7.972, -2.248, 16.942], [-3.923, 0.548, 16.851], [-7.974, 0.551, 16.95], [-5.924, -0.854, 18.454], [-1.925, 1.951, 18.454], [-5.927, 1.952, 18.444], [-1.922, 4.755, 18.443], [-7.975, 0.544, 19.959], [-3.924, 3.352, 19.959], [-7.972, -2.256, 19.956], [-3.924, 0.547, 19.959]]}}], "notes_on_the_results": {"notes": ["at electron barriers under 0.37 eV the Fermi level is inside r²SCAN's own conduction band, whose electrons may hold the barrier up"]}, "run_times": ["structure search with the learned potential PET-MAD, 6 runs (77 to 181 atoms): 262 to 606 s each on 16 vCPUs (AMD EPYC, Intel Xeon).", "r²SCAN relaxation in our DFT code, 4 runs (77 to 181 atoms): 212 to 511 s each on 16 vCPUs (AMD EPYC, Intel Xeon).", "r²SCAN single point in our DFT code (178 atoms): 2,110 s on 16 vCPUs (Intel Xeon).", "r²SCAN single point in our DFT code, 3 runs (77 to 181 atoms): 156 to 459 s each on 16 vCPUs (AMD EPYC)."]}